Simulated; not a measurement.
{"material": "amorphous SiO₂/largely crystalline HfO₂ with an oxide layer of 75% Ge and 25% Gd", "family": "dipole layers between amorphous silica and largely crystalline hafnia", "design": {"dopant": "Gd", "codopant": "Ge", "share": 75}, "added_cations_1e14_per_cm2": {"Gd": 1.81, "Ge": 5.44}, "method": "Learned potentials made this structure. NEP89 quenched the two films, and PET-MAD relaxed them, and then, with every mass set to 25 u, melted the middle of the stack at 5000 K, held it at 3200 K for 4.5 ps, cooled it to 1400 K in 9 ps and then to 100 K, and relaxed it. r²SCAN in VASP at 420 eV (PAW, Γ point, dipole correction) then relaxed it for up to 12 steps, towards 0.12 eV/Å. Atoms tagged 0 stayed where the potentials put them, and those tagged 2 moved as one body. A threshold shift is the vacuum step of a blank, which is the same stack with a layer of HfO₂, less this stack's. The learned potential is poor for open 4f shells, so it melted Y in place of Gd, and only the DFT relaxation tells the two apart. There Gd is trivalent, with its 4f electrons held in the core, so their levels are left out of the gap. Our DFT code has no PAW file of Eu, Gd or Yb with 4f in the core, so VASP calculated these cells. The undoped ones are our DFT code's.", "check_against_measurements": "This method missed its check: for six elements, differences between mean shifts were 0.32 V off, where 0.25 was allowed and predicting no change gives 0.44. That supports a large change's direction, and not its size. The other quantities are unchecked. Measured with Gd alone, in other stacks: about −0.35 V from a cap of unknown dose, though +0.11 V without the gate's silicon overlayer (Caraveo-Frescas et al., Applied Physics Letters, 2012). No measured shift was compared for Ge.", "limits": "There is no silicon channel, gate metal or fixed charge, and the layer was put at the interface by hand. The potentials have no explicit long-range electrostatics. PET-MAD's energies favour large dipoles more than r²SCAN's do, so it probably exaggerates differences between layers. The slab's free faces can set its gap. The melt's height is fixed by an assumed volume for each oxide, which the added thickness mostly repeats.", "note": "This is one small glass. Its step scatters from glass to glass by 0.6 to 1.2 V, depending on the layer, so only the mean of many is a prediction. A state's shares are of its weight inside VASP's PAW spheres, and another division would give other shares.", "zero_of_the_shifts": "The blank only adds HfO₂ to HfO₂, which should shift nothing, yet its vacuum step lies 0.26 ± 0.05 V from that of the stack with no layer, for an unknown cause. So the zero of these shifts is unsure by about that much, and those from the blank were mostly more negative than the measured ones. This layer's mean shift is negative from the blank and positive from the stack with no layer, so the calculation doesn't show which way it moves a threshold.", "threshold_shift_of_all_cells_V": {"mean": -0.176, "standard_error": 0.08, "cells": 125, "mean_from_the_stack_with_no_layer": 0.092}, "r2SCAN": {"vacuum_step_hafnia_less_silica_eV": -0.338, "slab_gap_eV": 3.658, "highest_filled_state_shares": {"Si": 0.01, "O": 0.96, "Hf": 0.0, "Ge": 0.01, "Gd": 0.03}, "lowest_empty_state_shares": {"Si": 0.01, "O": 0.33, "Hf": 0.36, "Ge": 0.29, "Gd": 0.02}, "threshold_shift_V": -0.058, "largest_force_left_eV_per_angstrom": 0.104, "dopants": {"Gd": {"effective_coordination_number": 5.3, "oxygen_bond_angstrom": 2.292, "share_of_its_oxygens_on_Si": 0.46, "share_of_its_oxygens_on_Hf": 0.31}, "Ge": {"effective_coordination_number": 4.27, "oxygen_bond_angstrom": 1.791, "share_of_its_oxygens_on_Si": 0.5, "share_of_its_oxygens_on_Hf": 0.46}}, "Si_O_Si_bridges": 39, "oxygens_on_one_Si": 18, "O_O_bonds": 0}, "structure_from_the_learned_potentials": {"cell_angstrom": [10.5, 10.5, 30.0], "elements": "Si O O Si Si Si Si O O Si Si O Si O O O O O O Si O O Si O O O O Si O Si O Si O O O O O O Si O O O Si O Si O Si Si O Si O Si Si O O Si O O O O O O O Si O Si O O O O O O O O O O Hf O O O O O O Hf Hf O Hf Hf Hf Hf O Hf O O Hf Hf Hf O O O O O O Hf Hf O O O O O O O Hf O O Hf O O O O O Hf O Hf O O O O O O O Hf O Hf O Hf Hf O O O Hf O Hf Hf Ge O O O Gd O Ge Ge O Ge O O O O O O O Ge O Ge O O Gd", "tags": "11100111110010101000110110011010100010101011100001110010100110110111010111121121121111111211121121112122112111212211122121112212122112112111221111111111111111111111111", "positions_angstrom": [[9.883, 9.543, 17.047], [4.328, 4.801, 10.602], [2.741, 9.172, 11.766], [3.596, 3.694, 6.547], [5.059, 10.08, 8.367], [8.121, 7.012, 10.962], [3.837, 2.042, 13.919], [7.995, 2.457, 14.802], [1.187, 1.454, 12.179], [2.88, 6.016, 14.467], [6.963, 6.134, 8.135], [6.933, 4.547, 8.425], [9.644, 9.583, 10.943], [4.485, 0.013, 5.157], [8.663, 5.68, 11.718], [4.47, 0.942, 7.671], [3.619, 0.688, 13.083], [0.477, 1.61, 7.814], [4.698, 9.013, 7.219], [1.615, 8.083, 7.006], [4.423, 7.39, 11.04], [10.324, 5.796, 9.285], [4.222, 6.594, 6.5], [1.033, 4.229, 11.449], [8.245, 3.548, 10.446], [10.227, 4.294, 7.156], [6.672, 10.283, 8.534], [4.233, 8.994, 11.146], [6.62, 4.68, 15.142], [5.058, 1.201, 6.154], [9.475, 3.107, 12.646], [3.952, 9.093, 5.756], [10.074, 10.455, 9.66], [4.401, 7.62, 5.219], [2.312, 8.982, 5.797], [0.42, 6.954, 6.934], [2.982, 1.801, 15.305], [8.428, 6.353, 7.432], [4.301, 3.448, 9.681], [5.656, 6.439, 7.243], [0.11, 9.808, 12.232], [4.059, 3.789, 8.095], [6.711, 3.4, 14.233], [3.215, 2.457, 10.405], [7.199, 3.244, 9.304], [4.502, 2.638, 5.703], [7.608, 0.792, 7.635], [0.862, 3.185, 7.631], [8.03, 2.126, 8.506], [7.032, 9.409, 12.296], [3.757, 7.188, 15.116], [1.066, 5.052, 10.034], [9.959, 5.845, 7.673], [2.048, 3.235, 6.531], [8.197, 10.246, 11.475], [10.395, 0.1, 8.068], [7.157, 6.824, 9.633], [1.39, 3.783, 9.058], [3.802, 5.15, 5.899], [4.274, 9.691, 9.691], [3.048, 3.246, 13.141], [8.996, 0.065, 7.206], [3.299, 5.863, 12.886], [3.542, 6.058, 11.281], [0.916, 9.347, 7.807], [8.416, 4.067, 11.947], [5.747, 2.715, 9.797], [5.5, 9.659, 11.916], [6.688, 1.162, 6.319], [2.179, 6.189, 10.37], [2.917, 7.122, 7.415], [9.346, 8.033, 10.576], [4.746, 5.136, 19.616], [1.512, 3.602, 20.181], [9.411, 8.217, 17.936], [6.751, 0.348, 24.843], [6.931, 4.601, 19.209], [6.412, 8.357, 16.067], [8.681, 6.125, 23.203], [3.79, 10.334, 21.001], [5.514, 3.647, 17.597], [9.945, 4.085, 22.462], [5.352, 2.489, 14.226], [4.436, 8.035, 16.782], [1.077, 7.528, 18.555], [8.556, 4.914, 20.271], [2.596, 1.843, 19.199], [5.103, 7.021, 20.255], [0.22, 2.44, 21.568], [5.279, 5.925, 23.713], [9.048, 7.619, 20.985], [5.582, 2.381, 21.924], [5.351, 6.237, 17.107], [3.592, 9.516, 23.671], [5.361, 10.149, 19.947], [10.312, 6.023, 21.84], [7.618, 7.703, 22.497], [1.398, 10.168, 14.416], [6.125, 0.607, 16.05], [8.043, 2.11, 17.386], [6.664, 4.926, 24.687], [0.001, 1.71, 15.372], [0.384, 7.626, 22.967], [5.511, 9.967, 23.653], [6.018, 1.755, 17.632], [6.487, 8.587, 20.872], [7.425, 2.791, 22.753], [6.175, 6.229, 21.869], [2.637, 3.46, 17.888], [3.95, 2.571, 20.68], [2.003, 2.588, 22.588], [0.443, 6.069, 19.825], [2.756, 0.66, 22.415], [6.077, 7.996, 23.823], [6.993, 6.736, 19.064], [8.029, 8.446, 19.423], [1.84, 1.141, 17.357], [6.397, 0.38, 22.036], [4.637, 4.212, 22.69], [6.719, 2.449, 19.779], [3.525, 6.656, 24.215], [2.867, 4.132, 21.656], [2.946, 4.736, 15.609], [8.624, 1.169, 19.18], [8.56, 9.382, 23.114], [9.904, 0.916, 22.558], [4.442, 0.976, 18.628], [8.916, 2.512, 24.792], [0.899, 8.658, 20.118], [1.852, 5.751, 22.18], [4.472, 1.402, 23.239], [10.029, 4.53, 18.877], [8.924, 10.092, 20.367], [8.193, 1.041, 23.673], [7.031, 10.341, 18.666], [10.282, 9.363, 21.772], [8.318, 4.168, 23.888], [9.618, 2.67, 19.93], [1.44, 0.992, 20.613], [3.642, 7.501, 21.409], [2.475, 7.784, 22.971], [1.47, 9.715, 22.719], [3.939, 5.002, 17.609], [1.597, 3.031, 16.177], [0.017, 5.904, 15.539], [3.604, 9.736, 16.346], [2.951, 6.889, 17.991], [6.994, 3.82, 12.702], [7.372, 6.248, 16.265], [7.301, 7.83, 12.122], [2.107, 2.876, 11.708], [9.233, 2.74, 16.141], [0.946, 9.1, 16.79], [2.11, 10.477, 16.026], [9.125, 6.802, 15.209], [7.338, 10.04, 13.765], [1.305, 6.416, 14.492], [10.378, 4.145, 15.278], [4.841, 8.57, 18.863], [8.281, 4.741, 17.717], [8.869, 9.816, 15.812], [7.125, 9.836, 15.49], [0.38, 5.894, 17.31], [1.988, 10.404, 12.746], [10.46, 3.098, 17.489], [9.9, 0.322, 17.982], [9.622, 1.167, 13.392]]}, "structure_after_r2SCAN": {"cell_angstrom": [10.5, 10.5, 30.0], "elements": "Si O O Si Si Si Si O O Si Si O Si O O O O O O Si O O Si O O O O Si O Si O Si O O O O O O Si O O O Si O Si O Si Si O Si O Si Si O O Si O O O O O O O Si O Si O O O O O O O O O O Hf O O O O O O Hf Hf O Hf Hf Hf Hf O Hf O O Hf Hf Hf O O O O O O Hf Hf O O O O O O O Hf O O Hf O O O O O Hf O Hf O O O O O O O Hf O Hf O Hf Hf O O O Hf O Hf Hf Ge O O O Gd O Ge Ge O Ge O O O O O O O Ge O Ge O O Gd", "tags": "11100111110010101000110110011010100010101011100001110010100110110111010111121121121111111211121121112122112111212211122121112212122112112111221111111111111111111111111", "positions_angstrom": [[9.616, 9.869, 17.057], [4.32, 4.869, 10.605], [2.672, 9.273, 11.774], [3.596, 3.694, 6.547], [5.059, 10.08, 8.367], [8.044, 7.052, 10.978], [3.636, 2.184, 13.944], [7.78, 2.679, 14.809], [1.061, 1.493, 12.034], [2.684, 6.227, 14.423], [6.963, 6.134, 8.135], [6.933, 4.547, 8.425], [9.587, 9.606, 10.937], [4.485, 0.013, 5.157], [8.558, 5.72, 11.743], [4.47, 0.942, 7.671], [3.442, 0.783, 13.178], [0.477, 1.61, 7.814], [4.698, 9.013, 7.219], [1.615, 8.083, 7.006], [4.351, 7.462, 11.056], [10.29, 5.814, 9.278], [4.222, 6.594, 6.5], [0.897, 4.273, 11.418], [8.263, 3.573, 10.438], [10.227, 4.294, 7.156], [6.672, 10.283, 8.534], [4.153, 9.063, 11.152], [6.39, 4.931, 14.954], [5.058, 1.201, 6.154], [9.374, 3.148, 12.704], [3.952, 9.093, 5.756], [10.05, 10.451, 9.65], [4.401, 7.62, 5.219], [2.312, 8.982, 5.797], [0.42, 6.954, 6.934], [2.758, 2.03, 15.337], [8.428, 6.353, 7.432], [4.299, 3.498, 9.697], [5.656, 6.439, 7.243], [0.044, 9.82, 12.231], [4.059, 3.789, 8.095], [6.514, 3.572, 14.159], [3.203, 2.531, 10.437], [7.204, 3.25, 9.31], [4.502, 2.638, 5.703], [7.608, 0.792, 7.635], [0.862, 3.185, 7.631], [8.03, 2.126, 8.506], [6.949, 9.496, 12.27], [3.553, 7.421, 15.055], [1.028, 5.072, 10.009], [9.959, 5.845, 7.673], [2.048, 3.235, 6.531], [8.137, 10.284, 11.439], [10.395, 0.1, 8.068], [7.114, 6.841, 9.628], [1.39, 3.783, 9.058], [3.802, 5.15, 5.899], [4.245, 9.716, 9.68], [2.83, 3.348, 13.133], [8.996, 0.065, 7.206], [3.171, 5.969, 12.876], [3.494, 6.112, 11.278], [0.916, 9.347, 7.807], [8.343, 4.096, 11.95], [5.744, 2.751, 9.819], [5.406, 9.741, 11.929], [6.688, 1.162, 6.319], [2.151, 6.195, 10.335], [2.917, 7.122, 7.415], [9.282, 8.054, 10.592], [4.467, 5.44, 19.557], [1.192, 3.938, 20.12], [9.113, 8.533, 17.906], [6.435, 0.676, 24.768], [6.67, 4.936, 19.112], [6.163, 8.647, 16.042], [8.365, 6.452, 23.128], [3.46, 10.687, 20.903], [5.252, 3.937, 17.527], [9.629, 4.412, 22.387], [5.141, 2.686, 14.2], [4.185, 8.288, 16.735], [0.802, 7.824, 18.515], [8.275, 5.225, 20.19], [2.324, 2.141, 19.165], [4.821, 7.319, 20.204], [-0.091, 2.767, 21.518], [4.963, 6.252, 23.638], [8.728, 7.936, 20.93], [5.26, 2.717, 21.864], [5.096, 6.494, 17.045], [3.276, 9.844, 23.596], [5.039, 10.444, 19.873], [9.993, 6.352, 21.782], [7.302, 8.03, 22.422], [1.127, 10.472, 14.391], [5.879, 0.882, 15.998], [7.78, 2.418, 17.37], [6.347, 5.254, 24.612], [-0.196, 1.968, 15.414], [0.067, 7.953, 22.892], [5.195, 10.295, 23.578], [5.75, 2.054, 17.572], [6.183, 8.906, 20.804], [7.109, 3.119, 22.678], [5.874, 6.55, 21.81], [2.388, 3.749, 17.864], [3.638, 2.903, 20.632], [1.687, 2.915, 22.513], [0.137, 6.39, 19.769], [2.439, 0.987, 22.34], [5.761, 8.323, 23.748], [6.697, 7.04, 19.04], [7.725, 8.767, 19.37], [1.58, 1.421, 17.372], [6.081, 0.708, 21.961], [4.321, 4.539, 22.615], [6.431, 2.765, 19.707], [3.209, 6.984, 24.14], [2.546, 4.458, 21.591], [2.704, 4.971, 15.58], [8.29, 1.492, 19.181], [8.244, 9.71, 23.039], [9.588, 1.244, 22.483], [4.172, 1.306, 18.572], [8.6, 2.839, 24.717], [0.582, 8.968, 20.053], [1.536, 6.078, 22.105], [4.156, 1.73, 23.164], [9.777, 4.825, 18.842], [8.601, 10.396, 20.323], [7.877, 1.368, 23.598], [6.715, 10.661, 18.63], [9.965, 9.687, 21.718], [8.002, 4.495, 23.813], [9.314, 2.982, 19.886], [1.137, 1.336, 20.574], [3.361, 7.824, 21.353], [2.159, 8.111, 22.896], [1.154, 10.042, 22.644], [3.679, 5.282, 17.579], [1.366, 3.313, 16.161], [-0.202, 6.204, 15.471], [3.314, 9.956, 16.308], [2.684, 7.167, 17.944], [6.865, 3.854, 12.607], [7.133, 6.499, 16.118], [7.21, 7.91, 12.107], [1.99, 2.929, 11.659], [9.009, 3.02, 16.129], [0.672, 9.425, 16.792], [1.848, 10.775, 16.02], [8.927, 7.132, 15.102], [7.223, 10.2, 13.72], [1.113, 6.648, 14.413], [10.137, 4.428, 15.264], [4.559, 8.856, 18.8], [8.032, 5.04, 17.645], [8.642, 10.15, 15.783], [6.892, 10.116, 15.451], [0.123, 6.217, 17.255], [1.836, 10.49, 12.721], [10.24, 3.408, 17.473], [9.581, 0.64, 17.996], [9.503, 1.174, 13.476]]}, "run_times": ["melt and quench of 2 cells with the learned potential PET-MAD, 64 runs (167 atoms): 2,115 to 6,260 s each on 4 vCPUs (AMD EPYC, Intel Xeon).", "r²SCAN relaxation in VASP, 127 runs (167 atoms): 898 to 16,058 s each on 16 vCPUs (AMD EPYC, Intel Xeon).", "HSE06 single point in VASP, 4 runs (167 atoms): 1,691 to 2,529 s each on 16 vCPUs (AMD EPYC).", "r²SCAN relaxation in VASP, with no result as it passed its time limit: 24,004 s on 16 vCPUs (AMD EPYC)."]}